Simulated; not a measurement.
{"formula": "Cs4RbCuO2Se", "space_group": "P4/mmm", "property": "band gap", "method": {"name": "HSE06, without phonons or spin–orbit coupling, but for the values that name the coupling", "program": "dft", "known_error": "In our tests on 80 compounds of Cu or Ag, HSE06 missed the measured gap by 0.35 eV on average, and was usually too narrow."}, "notes": ["The remaining notes are on the crystal's structure and ground state.", "r²SCAN binds monovalent Cu in oxides too weakly against divalent Cu and the metal, by about 0.1 eV for each Cu atom in our test against measurement. So it makes Cu₂O unstable against CuO and Cu, though the real one is stable."], "values": {"band_gap_eV": 2.07, "gap_type": "indirect, but nearly direct", "valence_top_at": "Z", "conduction_bottom_at": "Γ", "least_direct_gap_eV": 2.09, "least_direct_gap_at": "Γ", "band_gap_with_spin_orbit_eV": 2.05}, "structure": {"cell": {"a": 5.835, "c": 9.039}, "sites": [["Cs", "4i", 0, 0.5, 0.2616], ["Rb", "1a", 0, 0, 0], ["Cu", "1b", 0, 0, 0.5], ["O", "2g", 0, 0, 0.3028], ["Se", "1c", 0.5, 0.5, 0]], "relaxed_in": "r²SCAN+rVV10", "starting_structure": "a calculated one from the Open Quantum Materials Database"}, "ground_state": {"method": "r²SCAN+rVV10", "program": "dft", "energy_above_hull_meV_per_atom": 20, "band_gap_eV": 0.91, "magnetic_order": "none"}, "notes_on_the_results": {"notes": ["The gap with spin–orbit coupling is HSE06's, less the 0.02 eV that the coupling takes from the gap in r²SCAN on this structure."]}, "run_times": {"this_property": ["HSE06 single point with band energies (9 atoms, 75 k-points, bands at 5 k-points): 29 s on 16 vCPUs (Intel Xeon).", "r²SCAN single point, 2 runs (9 atoms): 10 s (36 k-points) and 16 s (128 k-points) on 4 vCPUs (Intel Xeon).", "r²SCAN single point with band energies, 4 runs (9 atoms, 36 k-points): from 11 s (bands at 9 k-points) to 24 s (bands at 64 k-points) on 4 vCPUs (Intel Xeon), summing to 62 s.", "r²SCAN+SOC single point with band energies (9 atoms, 36 k-points, with a search for the band edges over many further k-points): 9 s on 16 vCPUs (Intel Xeon).", "Together these used 16 vCPU-minutes.", "Of these, the runs added for a study of the band edges with spin–orbit coupling (methods run: r²SCAN, r²SCAN+SOC) used 8.3 vCPU-minutes.", "A calculation may also rest on runs that weren't added for it."]}}